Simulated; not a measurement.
{"film": "amorphous SiO₂", "gas": "NH₃", "method": "Plane-wave PAW DFT in VASP 6.6.1, at Γ, in fixed periodic cells with one neutral molecule or atom of the gas. The learned potential PET-MAD-S 1.6, with D3, proposed the sites and paths, and chose the optimiser's steps. Any structure here was then relaxed on r²SCAN+rVV10's own forces, with a cutoff of 400 eV and VASP's standard PAW datasets for most non-metals. Those settings also gave the vibrations, and leave multiple bonds such as N₂'s about 1% too long. Energies are single points at those structures, with more accurate datasets and a cutoff of 600 eV, in r²SCAN+rVV10, rev-vdW-DF2, PBE0-D3(BJ) and r²SCAN. The last lacks long-range dispersion, and any of them may prefer another site or path than the first's. Spin is assumed to be absent. Energies have no zero-point or thermal term, unless they say so.", "cells": "The film is modelled by 6 periodic cells, with no surface, which were chosen from 12 for a low energy, a wide gap and few dangling bonds. First the learned potential PET-MAD-S 1.6 quenched them from the melt at a median of about 80 K/ps, with springs to keep hot anions from pairing. r²SCAN, in an earlier build of our DFT code, then aged each by keeping whichever of over 100 local disturbances lowered it, and r²SCAN+rVV10 relaxed it to zero stress. This case tried 5 of them, with their atoms relaxed again in VASP.", "check_against_measurements": "This case has no verdict of its own. r²SCAN+rVV10's medians, with zero-point energy, were compared with measurements by marks that were set beforehand. Plain, melt-quenched amorphous SiO₂ passes, against silica glass. For He, Ne, H₂, O₂, Ar and N₂ the barriers to diffusion are off by 0.11 eV (14%) on average, and the permeabilities, at 200 to 1,000 °C, by a factor of 5. With Kr too, the permeabilities' activation energies are off by 0.16 eV (19%). Ar's barriers are too high, and O₂'s and N₂'s too low. SiO₂ of ordinary density that was built by bond switching is too open: its permeabilities are about 30 times too high, and their activation energies just miss their mark of 25%. A looser set of four barriers to diffusion, whose real films may differ from these cells, is off by 44%, and misses its mark of 35%. He's in amorphous ZrSiO₄ is within 1%, and water's is too low by under 10% in SiO₂ and by about a quarter in porous SiCOH, but H₂'s in hydrogenated carbon is six times too high. Against membranes that probably have pores or defects, with no mark, the activation energies of He and H₂ in SiC:H are six to eight times too high, and in the most methylated SiCOH, He's is about 20% too high and CO₂'s a third of the measured one. So a deposited film may pass a gas far more easily than these cells do.", "known_errors": "These are of the barrier to permeation in r²SCAN+rVV10, with percentages of the values' mean size. A case's cells scatter by 0.42 eV (37%) on average, as a standard deviation, so a median of five is itself rough. In cells of 22 films, nearly all of light elements, eight k-points or single points in a second code (our DFT code) each moved it by under 0.01 eV (under 1%) on average. Relaxing at the final settings moved it by 0.02 eV (1%), mostly through one cell that fell by a fifth. In the learned potential, eight copies of the cell with one molecule lowered it by 0.04 eV (3%) on average, and by up to 0.12 eV, in the 20 that converged. A harder search from another seed gave the same value, to 0.03 eV, in 24 of 28 cells, a lower one in two, a higher one in one, and no path in one. ", "film_alone": {"atoms_in_a_cell": {"O": 72, "Si": 36}, "density_g_per_cm3": 2.27, "median_gap_at_Γ_eV": {"r²SCAN+rVV10": 6.23, "rev-vdW-DF2": 5.43, "PBE0-D3(BJ)": 8.24, "r²SCAN": 6.36}}, "definitions": "A cell's path is the lowest that was found on which the gas can go on without end, in any one direction, through the periodic film. A window is a narrow place between two voids, and a top is a maximum of the energy along a path. The barrier to permeation is the highest top's energy minus the free gas's, and is negative where the whole path lies below that. The barrier to diffusion is that top's energy minus the cell's lowest site's, for a gas that has come to equilibrium among the sites. The gas has to stay whole, with no new covalent bond, though it may bind to a metal's ion, and H₂O, NH₃, HF and H₂ to any cation. Nothing here includes pinholes, cracks, grain boundaries, pores wider than a cell or transport after a reaction, any of which can carry far more in a real film. The potential searched the windows, dropping any hop in which the gas reacts, and it alone shows that a path joins up. DFT converged those of its tops that could be the highest, and their rivals, and then relaxed to both sides of the highest. A ring is a loop of the film's bonds at that top. The gas is followed in straight lines from the top to the minima on both sides, and may cross the smallest ring well before or after the top, which counts only if that ring is still whole. A larger ring is also named if one was found around the gas at the top. A top's lowest vibration is taken for the one along the path, and is left out. The gas's vibrations are harmonic, with the film held. One whose force constant is negative or under 0.05 eV/Å² is listed as soft, and is raised to that wherever it's used. The film's strain energy is that of its atoms as they stand, with the gas taken away, minus the relaxed film's. Two of the film's atoms count as bonded up to 0.33 Å beyond their covalent radii's sum, but not a metal to a metal, Si or Ge, nor two cations that only share an edge. A bond is listed as broken or made only if their distance also changes by more than 0.5 Å.", "cells_with_a_value": 5, "doubts": ["Some of these results are doubtful; see the notes after them."], "median_barrier_to_permeation_eV": {"r²SCAN+rVV10": 0.15, "rev-vdW-DF2": 0.17, "PBE0-D3(BJ)": 0.18, "r²SCAN": 0.38}, "methods_with_dispersion_agree_on_that": {"on_the_sign": true, "spread_eV": 0.03, "as_a_percent_of_r²SCAN+rVV10's": 20}, "median_barrier_to_diffusion_eV": {"r²SCAN+rVV10": 0.78, "rev-vdW-DF2": 0.86, "PBE0-D3(BJ)": 0.81, "r²SCAN": 0.8}, "r²SCAN+rVV10's_medians_with_the_gas's_zero-point_energy_eV": {"permeation": 0.28, "diffusion": 0.73}, "rough_permeability": {"about": "By transition-state theory at each cell's highest top alone: (kT/h) × (q_top/q_gas) × exp(−E/kT) × L²/(3V) ÷ RT. E is the barrier to permeation with no zero-point energy, L the path's repeat and V the cell's volume. q_top is the partition function of the gas's vibrations there, less the lowest, and q_gas the free ideal gas's in a unit volume, both from the bottoms of their wells. Every method takes r²SCAN+rVV10's vibrations. For a dilute gas, the flux through a film is this times the difference in pressure, divided by the thickness. It leaves out other paths and tops, tunnelling, the film's own motion and any change in the film on heating. It's therefore uncertain by a power of ten at best, and by many where the barrier is high, the film is cold or the cells differ. At 25 °C the median cell's lowest site would be half full at about 1e3 Pa, above which the gas isn't dilute and this may not hold.", "median_log10_of_mol_per_m_s_Pa": {"25 °C": {"r²SCAN+rVV10": -19.9, "rev-vdW-DF2": -20.2, "PBE0-D3(BJ)": -20.5, "r²SCAN": -23.9}, "200 °C": {"r²SCAN+rVV10": -18.4, "rev-vdW-DF2": -18.6, "PBE0-D3(BJ)": -18.7, "r²SCAN": -20.9}, "400 °C": {"r²SCAN+rVV10": -17.5, "rev-vdW-DF2": -17.6, "PBE0-D3(BJ)": -17.8, "r²SCAN": -19.3}, "900 °C": {"r²SCAN+rVV10": -16.5, "rev-vdW-DF2": -16.6, "PBE0-D3(BJ)": -16.6, "r²SCAN": -17.5}}, "r²SCAN+rVV10's_in_each_cell": {"25 °C": [-17.7, -21.0, -19.9, -15.2, -24.0], "200 °C": [-16.8, -19.1, -18.4, -15.0, -20.7], "400 °C": [-16.3, -18.1, -17.5, -14.8, -18.9], "900 °C": [-15.7, -16.9, -16.5, -14.5, -17.0]}}, "by_cell": {"cell 1": {"search": "The potential tried 71 windows and relaxed 53 hops among 56 sites, in 44,536 force calls. The path repeats after 11.4 Å. DFT was run at 4 of its 10 tops, and at 0 of rival paths.", "highest_top": {"energy_above_the_free_gas_eV": {"r²SCAN+rVV10": 0.04, "rev-vdW-DF2": 0.11, "PBE0-D3(BJ)": 0.07, "r²SCAN": 0.27}, "r²SCAN+rVV10": {"it_is": "a converged saddle", "zero-point_energy_above_the_free_gas's_eV": 0.11, "gas's_wavenumbers_per_cm": [180, 190, 330, 430, 470, 1140, 1620, 1640, 3470, 3570, 3660], "gas's_bonds_Å": [1.01, 1.018, 1.019], "nearest_contacts_Å": "H···O 2.11, H···O 2.23, H···O 2.29, H···O 2.43, H···Si 2.57, N···Si 2.62", "gas's_Bader_charge": 0.04, "from_its_centre_to_the_untouched_film's_nearest_atom_Å": 2.48, "film's_largest_move_Å": "O 0.35", "film's_strain_energy_eV": 0.46, "film's_bonds_changed": "none", "gas's_atoms_from_its_centre_Å": "N -0.04 0.06 0.00; H 0.84 0.18 0.48; H -0.55 -0.68 0.47; H 0.21 -0.30 -0.92", "film's_atoms_within_4_Å_of_that_centre": "O 0.84 2.50 -0.26; Si -0.77 2.57 0.03; O -1.83 -0.53 -1.95; O 0.85 -0.43 2.62; O -1.77 1.94 -1.09; O -1.04 2.33 1.60; O 2.85 0.48 1.03; Si -1.72 1.02 -2.40; Si 2.44 -0.18 2.46; O -0.35 -2.65 -2.23; O -0.35 1.35 -3.24; Si -1.89 -2.12 -2.17; O -0.95 -2.43 2.71; Si 0.11 -1.56 3.54; O 1.72 -3.42 -0.74"}}, "barrier_to_diffusion_eV": {"r²SCAN+rVV10": 0.78, "rev-vdW-DF2": 0.86, "PBE0-D3(BJ)": 0.82, "r²SCAN": 0.8}, "the_step_across_that_top_in_r²SCAN+rVV10": {"gas's_move_Å": 2.9, "film's_largest_move_Å": 0.4, "smallest_ring_found_that_the_gas_passes_through": "Si₉O₉", "larger_ring_found_around_the_gas_at_the_top": "Si₁₀O₁₀", "top_above_the_minima_on_its_two_sides,_at_the_relaxations'_settings_eV": [0.27, 0.31]}}, "cell 2": {"search": "The potential tried 71 windows and relaxed 35 hops among 53 sites, in 25,478 force calls. The path repeats after 11.6 Å. DFT was run at 3 of its 8 tops, and at 0 of rival paths.", "highest_top": {"energy_above_the_free_gas_eV": {"r²SCAN+rVV10": 0.2, "rev-vdW-DF2": 0.23, "PBE0-D3(BJ)": 0.28, "r²SCAN": 0.46}, "r²SCAN+rVV10": {"it_is": "a converged saddle", "zero-point_energy_above_the_free_gas's_eV": 0.13, "gas's_wavenumbers_per_cm": [260, 290, 320, 520, 580, 1190, 1630, 1650, 3450, 3550, 3580], "gas's_bonds_Å": [1.016, 1.018, 1.021], "nearest_contacts_Å": "H···O 2.05, H···O 2.34, H···O 2.38, H···O 2.41, N···Si 2.46, H···O 2.57", "gas's_Bader_charge": 0.05, "from_its_centre_to_the_untouched_film's_nearest_atom_Å": 2.17, "film's_largest_move_Å": "O 0.53", "film's_strain_energy_eV": 0.82, "film's_bonds_changed": "none", "gas's_atoms_from_its_centre_Å": "N -0.01 0.06 -0.04; H -0.74 -0.15 0.65; H 0.07 -0.78 -0.61; H 0.86 0.16 0.47", "film's_atoms_within_4_Å_of_that_centre": "O -2.10 0.32 -1.28; Si -1.30 1.75 -1.27; O -0.54 2.63 -0.11; O 2.55 -0.67 -0.94; O 0.87 -2.64 -0.90; Si 0.09 2.71 1.36; O -0.88 1.81 2.30; O 1.61 2.16 1.52; O -0.40 1.88 -2.64; Si 2.45 -2.29 -1.12; Si 3.43 0.68 -0.98; O -2.96 0.28 2.14; O 2.69 1.87 -1.80; Si -3.44 -0.46 -1.70; Si -0.22 -3.80 -1.21; O -1.52 -3.16 -1.92"}}, "barrier_to_diffusion_eV": {"r²SCAN+rVV10": 0.77, "rev-vdW-DF2": 0.76, "PBE0-D3(BJ)": 0.78, "r²SCAN": 0.75}, "the_step_across_that_top_in_r²SCAN+rVV10": {"gas's_move_Å": 4.5, "film's_largest_move_Å": 0.3, "smallest_ring_found_that_the_gas_passes_through": "Si₉O₉", "top_above_the_minima_on_its_two_sides,_at_the_relaxations'_settings_eV": [0.66, 0.26]}}, "cell 3": {"search": "The potential tried 71 windows and relaxed 65 hops among 66 sites, in 44,015 force calls. The path repeats after 12.0 Å. DFT was run at 3 of its 14 tops, and at 0 of rival paths. It found a dip beside the highest, and so searched on beyond that.", "highest_top": {"energy_above_the_free_gas_eV": {"r²SCAN+rVV10": 0.15, "rev-vdW-DF2": 0.17, "PBE0-D3(BJ)": 0.18, "r²SCAN": 0.38}, "r²SCAN+rVV10": {"it_is": "a converged saddle", "zero-point_energy_above_the_free_gas's_eV": 0.13, "gas's_wavenumbers_per_cm": [170, 250, 350, 590, 650, 1220, 1620, 1640, 3440, 3540, 3590], "gas's_bonds_Å": [1.016, 1.02, 1.021], "nearest_contacts_Å": "H···O 2.14, H···O 2.15, H···O 2.30, N···Si 2.41, H···O 2.44, H···O 2.56", "gas's_Bader_charge": 0.05, "from_its_centre_to_the_untouched_film's_nearest_atom_Å": 1.99, "film's_largest_move_Å": "O 0.50", "film's_strain_energy_eV": 0.99, "film's_bonds_changed": "none", "gas's_atoms_from_its_centre_Å": "N -0.04 0.01 0.05; H -0.10 0.77 -0.63; H 0.92 -0.01 0.38; H -0.22 -0.85 -0.48", "film's_atoms_within_4_Å_of_that_centre": "O -2.35 0.32 -0.43; Si -2.10 0.49 1.20; O -1.06 1.23 2.28; O 2.06 1.58 1.24; O -0.07 -2.03 2.19; O 2.32 -0.90 1.75; O -1.60 -2.77 0.12; O -2.41 -0.98 1.86; Si -1.57 -2.35 1.70; Si 1.49 -2.28 1.95; O 0.62 3.41 0.03; Si 2.39 0.56 2.45; O -0.87 1.92 -2.78; O 1.60 -3.23 0.64; Si -3.34 -0.22 -1.55; Si 1.96 3.14 0.89; O 1.24 0.69 3.56; Si -0.34 1.05 3.71; O -3.40 1.46 1.39"}}, "barrier_to_diffusion_eV": {"r²SCAN+rVV10": 0.78, "rev-vdW-DF2": 0.76, "PBE0-D3(BJ)": 0.81, "r²SCAN": 0.79}, "the_step_across_that_top_in_r²SCAN+rVV10": {"gas's_move_Å": 2.0, "film's_largest_move_Å": 0.9, "smallest_ring_found_that_the_gas_passes_through": "Si₉O₉", "top_above_the_minima_on_its_two_sides,_at_the_relaxations'_settings_eV": [0.56, 0.2]}}, "cell 4": {"search": "The potential tried 70 windows and relaxed 41 hops among 60 sites, in 34,580 force calls. The path repeats after 12.0 Å. DFT was run at 1 of its 8 tops, and at 3 of rival paths.", "highest_top": {"energy_above_the_free_gas_eV": {"r²SCAN+rVV10": -0.05, "rev-vdW-DF2": 0.06, "PBE0-D3(BJ)": -0.01, "r²SCAN": 0.17}, "r²SCAN+rVV10": {"it_is": "a converged saddle", "zero-point_energy_above_the_free_gas's_eV": 0.07, "gas's_wavenumbers_per_cm": [120, 170, 250, 270, 320, 1080, 1640, 1650, 3450, 3570, 3590], "gas's_bonds_Å": [1.017, 1.017, 1.019], "nearest_contacts_Å": "H···O 2.27, H···O 2.49, H···O 2.53, H···O 2.68, H···Si 2.92, H···O 3.02", "gas's_Bader_charge": 0.02, "from_its_centre_to_the_untouched_film's_nearest_atom_Å": 2.48, "film's_largest_move_Å": "O 0.36", "film's_strain_energy_eV": 0.14, "film's_bonds_changed": "none", "gas's_atoms_from_its_centre_Å": "N -0.07 0.00 -0.02; H 0.02 0.21 0.97; H 0.39 -0.90 -0.17; H 0.51 0.69 -0.50", "film's_atoms_within_4_Å_of_that_centre": "O -2.43 0.19 1.41; O 1.96 -0.95 -1.80; O -1.33 2.51 0.71; O 2.96 0.88 0.09; O -2.33 -2.22 0.44; Si -2.70 1.65 0.81; Si -2.51 -1.36 1.78; Si 3.22 -0.19 -1.12; O -1.32 -1.83 2.75; O -2.33 -1.71 -2.21; O 0.00 -1.69 -3.44; O -3.47 1.74 -0.63; Si 1.59 -1.56 -3.29; O 1.29 -0.07 3.76; Si -0.81 3.91 0.07"}}, "barrier_to_diffusion_eV": {"r²SCAN+rVV10": 0.76, "rev-vdW-DF2": 0.9, "PBE0-D3(BJ)": 0.8, "r²SCAN": 0.8}, "the_step_across_that_top_in_r²SCAN+rVV10": {"gas's_move_Å": 3.7, "film's_largest_move_Å": 0.1, "smallest_ring_found_that_the_gas_passes_through": "Si₉O₉", "top_above_the_minima_on_its_two_sides,_at_the_relaxations'_settings_eV": [0.4, 0.17]}}, "cell 5": {"search": "The potential tried 71 windows and relaxed 49 hops among 53 sites, in 39,571 force calls. The path repeats after 15.9 Å. DFT was run at 2 of its 7 tops, and at 5 of rival paths.", "highest_top": {"energy_above_the_free_gas_eV": {"r²SCAN+rVV10": 0.43, "rev-vdW-DF2": 0.62, "PBE0-D3(BJ)": 0.49, "r²SCAN": 0.69}, "r²SCAN+rVV10": {"it_is": "a converged saddle", "zero-point_energy_above_the_free_gas's_eV": 0.11, "gas's_wavenumbers_per_cm": [170, 240, 280, 330, 460, 1100, 1640, 1660, 3510, 3620, 3690], "gas's_bonds_Å": [1.008, 1.012, 1.017], "nearest_contacts_Å": "H···O 2.10, H···O 2.11, H···O 2.21, H···O 2.35, H···Si 2.57, H···O 2.72", "gas's_Bader_charge": 0.02, "from_its_centre_to_the_untouched_film's_nearest_atom_Å": 2.2, "film's_largest_move_Å": "O 0.33", "film's_strain_energy_eV": 0.38, "film's_bonds_changed": "none", "gas's_atoms_from_its_centre_Å": "N -0.05 0.04 0.03; H 0.85 0.22 0.45; H -0.20 -0.96 0.12; H 0.08 0.23 -0.95", "film's_atoms_within_4_Å_of_that_centre": "O 0.36 -0.06 2.48; O -0.42 -1.52 -2.21; O 1.92 1.75 -0.97; Si -1.11 0.57 2.63; O -1.00 1.11 -2.54; O -1.21 2.02 1.90; O -2.30 -0.41 2.14; O 1.34 2.68 1.50; Si -1.06 -0.37 -3.18; Si 1.78 3.04 -0.01; O 1.71 -2.32 2.09; O -2.62 2.30 -0.72; Si 1.42 -1.07 3.11; O -0.67 -3.28 1.59; O -1.91 -3.16 -0.65; Si -0.96 -3.04 -1.99; Si -2.15 2.23 -2.26; Si -0.07 3.13 2.21; O 2.41 0.28 -3.05; Si 2.82 1.64 -2.31"}}, "barrier_to_diffusion_eV": {"r²SCAN+rVV10": 1.18, "rev-vdW-DF2": 1.36, "PBE0-D3(BJ)": 1.2, "r²SCAN": 1.21}, "the_step_across_that_top_in_r²SCAN+rVV10": {"gas's_move_Å": 3.8, "film's_largest_move_Å": 0.3, "smallest_ring_found_that_the_gas_passes_through": "Si₁₁O₁₁", "top_above_the_minima_on_its_two_sides,_at_the_relaxations'_settings_eV": [0.6, 1.01]}}}, "notes_on_the_results": {"doubts": ["The search in cell 1 stopped at its limit, so a lower path is more likely to have been missed there.", "The search in cell 3 stopped at its limit, so a lower path is more likely to have been missed there.", "The search in cell 5 stopped at its limit, so a lower path is more likely to have been missed there."]}, "run_times": ["r²SCAN+rVV10 relaxation and vibrations of the free gas, in VASP (4 atoms): 650 s on 16 vCPUs (Intel Xeon).", "single points in r²SCAN+rVV10, then rev-vdW-DF2, then r²SCAN, then PBE0-D3(BJ), in VASP, 16 runs (4 to 112 atoms): 165 to 2,327 s each on 16 vCPUs (AMD EPYC, Intel Xeon).", "r²SCAN+rVV10 relaxation of the film alone, in VASP, 11 runs (108 atoms): 171 to 3,016 s each on 16 vCPUs (AMD EPYC, Intel Xeon).", "the search for sites and paths with the learned potential PET-MAD-S 1.6, 5 runs (112 atoms): 4,465 to 11,516 s each on 16 vCPUs (AMD EPYC).", "r²SCAN+rVV10 relaxation of the gas at a site, in VASP, 20 runs (112 atoms): 165 to 421 s each on 16 vCPUs (AMD EPYC, Intel Xeon).", "r²SCAN+rVV10 search for the saddle at a top, in VASP, 22 runs (112 atoms): 363 to 1,709 s each on 16 vCPUs (AMD EPYC, Intel Xeon).", "r²SCAN+rVV10 relaxations from both sides of the highest top, in VASP, 5 runs (112 atoms): 1,152 to 1,931 s each on 16 vCPUs (AMD EPYC).", "single points in r²SCAN+rVV10, in VASP, 10 runs (108 atoms): 209 to 507 s each on 16 vCPUs (AMD EPYC, Intel Xeon).", "r²SCAN+rVV10 vibrations of the gas in the held film, in VASP, 10 runs (112 atoms): 995 to 5,457 s each on 16 vCPUs (AMD EPYC, Intel Xeon)."]}